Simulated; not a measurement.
{"formula": "Ta4GaSi", "space_group": "I422", "property": "relaxed structure and formation energy", "method": {"name": "r²SCAN", "program": "our DFT code", "known_error": "On alloys and other crystals with few anions or none in our tests, it missed measured formation enthalpies by 0.05 eV per atom and volumes by 1.5% on average. Its competing phases and elements may have used any of our builds. Put on one zero, their energies agreed within 0.13 meV per atom in nine of ten, but about one magnetic run in fifty ended in another state."}, "notes": ["A learned potential took the relaxation's first steps, and DFT finished it. No distortion of lower symmetry was looked for, except any that an order of spins or orbitals brings, so the crystal may be unstable against one.", "The values with spin–orbit coupling rest on a further run, with no atom moved. All the others leave it out. In our tests on six compounds, our DFT code and VASP differed by 0.01 eV per atom on average in the coupling's effect on the formation energy.", "The hull is built from a list of measured and predicted phases of these elements, in the same method. Most of those were relaxed by a learned potential and then loosely by DFT, which in a few left the potential's cell as it was.", "In our tests the cohesive energies of 22 transition metals missed by 0.4 eV per atom on average, and a compound carries its elements' errors in proportion.", "The states at the Fermi level are averaged over about 0.1 eV.", "The formation energy is relative to bcc Ta, α-Ga and diamond Si."], "values": {"formation_energy_eV_per_atom": -0.454, "energy_above_hull_meV_per_atom": 25, "cohesive_energy_eV_per_atom": 7.01, "band_gap_eV": 0.0, "states_at_fermi_level_per_eV_per_atom": 0.48, "unenhanced_sommerfeld_coefficient_mJ_per_K2_per_mol_of_atoms": 1.12, "density_g_per_cm3": 13.88, "volume_Å3_per_atom": 16.39, "magnetic_order": "none", "formation_energy_with_spin_orbit_eV_per_atom": -0.468, "band_gap_with_spin_orbit_eV": 0.0, "states_at_fermi_level_with_spin_orbit_per_eV_per_atom": 0.54, "dimensions_of_bonding": 3, "is_polar": false, "nearest_neighbours_Å": {"Ga–Si": 2.54, "Ta–Ga": 2.66}, "neighbours": {"Ta": "2 Ga at 2.66 Å, 2 Si at 2.66 Å and 11 Ta at 2.82 to 3.30 Å", "Ga": "2 Si at 2.54 Å and 8 Ta at 2.66 Å", "Si": "2 Ga at 2.54 Å and 8 Ta at 2.66 Å"}, "lowest_mixture_of_other_formulas": [{"formula": "Ta5GaSi2", "space_group": "I4/mcm", "share_of_atoms": 0.667, "formation_energy_eV_per_atom": -0.6, "structure_is_by_analogy": true}, {"formula": "Ta2Ga", "space_group": "I4/mcm", "share_of_atoms": 0.25, "formation_energy_eV_per_atom": -0.308, "structure_is_from": "OQMD"}, {"formula": "Ta", "space_group": "P-42_1m", "share_of_atoms": 0.083, "formation_energy_eV_per_atom": -0.01, "lies_below_the_elements_reference": true, "structure_is_from": "the Materials Project"}], "energy_above_that_mixture_meV_per_atom": 25}, "structure": {"cell": {"a": 6.219, "c": 5.084}, "sites": [["Ta", "8j", 0.1602, 0.6602, 0.25], ["Ga", "2a", 0, 0, 0], ["Si", "2b", 0, 0, 0.5]], "relaxed_in": "r²SCAN", "before_relaxation": {"source": "a calculated one from the Open Quantum Materials Database", "space_group": "I422", "cell": {"a": 6.255, "c": 5.108}, "sites": [["Ta", "8j", 0.16, 0.66, 0.25], ["Ga", "2a", 0, 0, 0], ["Si", "2b", 0, 0, 0.5]]}}, "notes_on_the_results": {"notes": ["Another structure of this formula, one from OQMD in space group P4/mcc, lies 14 meV per atom below the crystal. That structure has a formation energy of −0.468 eV per atom and 16.4 Å³ per atom, and is listed with 12 atoms in its primitive cell. On its own mesh of k-points, that structure's gap is zero in r²SCAN.", "No lower state came from starting with parallel spins."]}, "run_times": {"relaxation_and_ground_state": ["The learned potential PET-MAD, first guess at the structure, which DFT may not use (6 atoms): 13 s on 4 vCPUs (AMD EPYC).", "Our DFT code, r²SCAN single point, 5 runs (6 atoms): from 7 s (7×7×7 k-mesh, light settings) to 19 s (7×7×7 k-mesh, spin-polarised, light settings) on 4 vCPUs (Intel Xeon), summing to 61 s.", "Our DFT code, r²SCAN relaxation (6 atoms, 360 k-points, 5 steps): 12 s on 4 vCPUs (Intel Xeon).", "Our DFT code, r²SCAN single point with band energies (6 atoms, 8×8×8 k-mesh, bands at 216 k-points): 19 s on 4 vCPUs (Intel Xeon).", "Our DFT code, r²SCAN single point with density of states (6 atoms, 192 k-points, 1,536-point k-mesh for the density of states): 14 s on 4 vCPUs (Intel Xeon).", "Our DFT code, r²SCAN+SOC single point with density of states (6 atoms, 192 k-points, 1,536-point k-mesh for the density of states): 14 s on 16 vCPUs (Intel Xeon).", "Together these used 12 vCPU-minutes."]}}